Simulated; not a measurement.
{"formula": "AlTaO4", "space_group": "Cmmm", "property": "refractive index and optical absorption", "method": {"name": "r²SCAN by independent particles, moved to HSE06's gap, without excitons, local fields, phonons or spin–orbit coupling", "program": "dft", "known_error": "In our tests on 54 crystals with direct gaps over 1.2 eV, it missed the refractive index measured below the gap by 3% on average, while Abbe numbers were about a quarter too high, and absorption near the edge was often only half the measured."}, "notes": ["The onsets share the error of HSE06's gap. In our tests on 25 oxides of early transition metals to which it gave 2 to 4 eV, HSE06 missed the measured gap, mostly an edge of absorption, by 0.4 eV on average, and was usually too wide.", "The remaining notes are on the crystal's structure and ground state.", "The gap in r²SCAN is typically 20 to 30% too narrow, by our tests."], "structure": {"cell": {"a": 6.38, "b": 6.497, "c": 2.987}, "sites": [["Al", "2a", 0, 0, 0], ["Ta", "2c", 0.5, 0, 0.5], ["O", "4h", 0.1917, 0, 0.5], ["O", "4i", 0, 0.2987, 0]], "relaxed_in": "r²SCAN", "starting_structure": "a calculated one from the Alexandria database"}, "values": {"refractive_index_at_long_wavelengths": 2.04, "electronic_permittivity": 4.15, "refractive_index_at_589_nm": 2.08, "refractive_index_at_589_nm_by_polarisation": {"along a": 2.13, "along b": 1.97, "along c": 2.14}, "birefringence_at_long_wavelengths": 0.154, "birefringence_at_589_nm": 0.164, "abbe_number": 35, "onset_of_direct_absorption_at_1_per_μm_eV": 4.22, "onset_above_band_gap_eV": 0.73, "onset_of_direct_absorption_at_10_per_μm_eV": 5.72, "direct_absorption_at_589_nm_per_μm": 0, "efficiency_of_an_ideal_solar_cell_0.5_μm_thick_by_direct_absorption_percent": 0.1}, "ground_state": {"method": "r²SCAN", "program": "dft", "energy_above_hull_meV_per_atom": 57, "magnetic_order": "none"}, "notes_on_the_results": {"notes": ["Every transition is moved up by 1.08 eV, which makes the least direct gap 3.49 eV, as in HSE06. That is also its band gap.", "The transition across r²SCAN's least direct gap, at Γ, is forbidden or nearly so: its Kane energy 2|p|²/m is under 0.01 eV. The first transition at that point whose mean Kane energy is 1 eV or more lies 2.96 eV higher.", "Direct absorption that is under 1 per μm, but can still matter in a thick piece, begins at the least direct gap of 3.49 eV.", "Some polarisation reaches 1 per μm at 4.07 eV, and at 4.76 eV all of them do, a spread of 0.69 eV. By axis, it is first reached at 4.07 eV along a, 4.08 eV along b and 4.76 eV along c.", "Up to 10 eV, the mean ε₂, smoothed by 0.1 eV, has peaks of 7.1 at 6.6 eV and 6.0 at 7.1 eV.", "The remaining notes are on the crystal's structure and ground state.", "The crystal lies 57 meV per atom above another structure of this formula, a measured one (COD 9004254) in space group Pbcn."]}, "run_times": {"this_property": ["HSE06 single point with band energies (6 atoms, 200 k-points, bands at 2 k-points): 10 s on 16 vCPUs (AMD EPYC).", "r²SCAN single point with independent-particle optics (6 atoms, 252 k-points, 63-point k-mesh for the optics, 41 bands, k·p interpolation between the k-points): 20 s on 4 vCPUs (AMD EPYC).", "r²SCAN single point with independent-particle optics (6 atoms, 252 k-points, 1 k-point for the optics, 14 empty bands): 5 s on 4 vCPUs (AMD EPYC).", "Together these used 4.3 vCPU-minutes."]}}